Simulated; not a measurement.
{"formula": "Ca3Zr2SnN6", "space_group": "C2/m", "property": "Bader charges", "method": {"name": "r²SCAN, with Bader's analysis of the density", "program": "our DFT code", "known_error": "In our tests on over 100 crystals, our DFT code's and VASP's mean charges of an element differed by 0.01 e in the median, and by about 0.3 e at most, in perchlorates, where our DFT code's match a calculation with all the electrons."}, "notes": ["A Bader charge is not an oxidation state: in a salt it's usually smaller, and in an alloy it also counts how the atoms share the space.", "Our own script averages the atoms' charges, and gives any maximum of the density on a bond between two like atoms of a non-metal or metalloid to those atoms.", "The values leave out spin–orbit coupling.", "The remaining notes are on the crystal's structure and ground state.", "The gap in r²SCAN is typically 20 to 30% too narrow, by our tests."], "structure": {"cell": {"a": 5.729, "b": 9.921, "c": 5.914, "beta": 108.83}, "sites": [["Ca", "2a", 0, 0, 0], ["Ca", "4g", 0, 0.3338, 0], ["Zr", "4h", 0, 0.1669, 0.5], ["Sn", "2d", 0, 0.5, 0.5], ["N", "4i", 0.235, 0, 0.7184], ["N", "8j", 0.2413, 0.3311, 0.7174]], "relaxed_in": "r²SCAN", "starting_structure": "a calculated one from the Alexandria database"}, "values": {"mean_charges_e": {"Ca": 1.45, "Zr": 2.35, "Sn": 1.97, "N": -1.84}, "mean_basin_volumes_Å3": {"Ca": 11.5, "Zr": 10.8, "Sn": 12.4, "N": 15.1}}, "ground_state": {"method": "r²SCAN", "program": "our DFT code", "energy_above_hull_meV_per_atom": 48, "magnetic_order": "none"}, "run_times": {"this_property": ["Our DFT code, r²SCAN single point with Bader charges (12 atoms, 252 k-points): 19 s on 4 vCPUs (AMD EPYC)."]}}